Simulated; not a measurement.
{"formula": "Fe2Rh5Cu", "space_group": "I4/mmm", "property": "band gap", "method": {"name": "HSE06, without phonons or spin–orbit coupling", "program": "dft", "known_error": "In our tests HSE06 closed several narrow gaps, of up to 0.3 eV, and an optical one of 0.75 eV. A zero can also be false where the real crystal has a lower symmetry."}, "notes": ["The remaining notes are on the crystal's structure and ground state.", "r²SCAN puts the magnetic metals Cr, Fe and Co too low in energy beside many of their compounds, so one that has been made can seem unstable, most of all where that element is among its competing phases.", "r²SCAN can give a metal moments that are too large, or that the real one lacks, and can choose the wrong order."], "values": {"band_gap_eV": 0.0}, "structure": {"cell": {"a": 5.372, "c": 7.381}, "sites": [["Fe", "4c", 0, 0.5, 0], ["Rh", "2a", 0, 0, 0], ["Rh", "8f", 0.25, 0.25, 0.25], ["Cu", "2b", 0, 0, 0.5]], "relaxed_in": "r²SCAN", "starting_structure": "a calculated one from the Alexandria database"}, "ground_state": {"method": "r²SCAN", "program": "dft", "energy_above_hull_meV_per_atom": 75, "band_gap_eV": 0.0, "magnetic_order": "ferromagnetic"}, "notes_on_the_results": {"notes": ["Neither spin has a gap at the Fermi level in HSE06."]}, "run_times": {"this_property": ["HSE06 single point with band energies (8 atoms, 5×5×5 k-mesh, bands at 12 k-points, spin-polarised): 34 s on 16 vCPUs (AMD EPYC).", "HSE06 single point (8 atoms, 5×5×5 k-mesh, spin-polarised): 33 s on 16 vCPUs (AMD EPYC).", "Together these used 18 vCPU-minutes."]}}